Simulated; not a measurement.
{"formula": "C17H13BrO2Se", "space_group": "P-1", "property": "band gap", "method": {"name": "HSE06, without phonons or spin–orbit coupling, but for the values that name the coupling", "program": "dft", "known_error": ""}, "notes": ["Coordinates of k are in the reciprocal axes of the conventional cell."], "structure": {"cell": {"a": 4.88, "b": 11.208, "c": 13.772, "alpha": 108.5, "beta": 98.25, "gamma": 93.18}, "sites": [["C", "2i", -0.0017, 0.215, 0.482], ["C", "2i", 0.005, 0.8034, 0.7986], ["C", "2i", 0.042, 0.1782, 0.2997], ["C", "2i", 0.0655, 0.759, 0.609], ["C", "2i", 0.0681, 0.4507, 0.1935], ["C", "2i", 0.1166, 0.1285, 0.1202], ["C", "2i", 0.1665, 0.4703, 0.1099], ["C", "2i", 0.1732, 0.1216, 0.4882], ["C", "2i", 0.1819, 0.5254, 0.2947], ["C", "2i", 0.1992, 0.2365, 0.8333], ["C", "2i", 0.2253, 0.084, 0.3092], ["C", "2i", 0.2832, 0.0572, 0.4031], ["C", "2i", 0.2959, 0.0378, 0.131], ["C", "2i", 0.3489, 0.017, 0.2242], ["C", "2i", 0.3771, 0.5671, 0.1257], ["C", "2i", 0.3939, 0.6207, 0.3112], ["C", "2i", 0.4887, 0.6438, 0.2269], ["H", "2i", 0.0864, 0.7338, 0.4502], ["H", "2i", 0.054, 0.1513, 0.7987], ["H", "2i", 0.0698, 0.1461, 0.0468], ["H", "2i", 0.0744, 0.4099, 0.0321], ["H", "2i", 0.0859, 0.3159, 0.8687], ["H", "2i", 0.1083, 0.5101, 0.3609], ["H", "2i", 0.2159, 0.1027, 0.5609], ["H", "2i", 0.3607, 0.2241, 0.8921], ["H", "2i", 0.3861, 0.9831, 0.0656], ["H", "2i", 0.4167, 0.9836, 0.4053], ["H", "2i", 0.4418, 0.5859, 0.0596], ["H", "2i", 0.4882, 0.6789, 0.3894], ["H", "2i", 0.4846, 0.9472, 0.2349], ["O", "2i", 0.2765, 0.739, 0.9684], ["O", "2i", 0.3145, 0.2568, 0.7491], ["Se", "2i", 0.2437, 0.6822, 0.8399], ["Br", "2i", 0.3132, 0.6321, 0.6043]], "relaxed_in": "r²SCAN+rVV10", "starting_structure": "a measured one from the Crystallography Open Database"}, "values": {"band_gap_eV": 3.36, "gap_type": "indirect", "valence_top_at": "zone-boundary point k = (0.5, 0, 0)", "conduction_bottom_at": "zone-boundary point k = (0, 0.5, −0.5)", "least_direct_gap_eV": 3.68, "least_direct_gap_at": "zone-boundary point k = (0, 0.5, −0.5)", "band_gap_with_spin_orbit_eV": 3.36}, "ground_state": {"method": "r²SCAN+rVV10", "program": "dft", "energy_above_hull_meV_per_atom": 270, "band_gap_eV": 2.67, "magnetic_order": "none"}, "notes_on_the_results": {"notes": ["Spin–orbit coupling doesn't change the gap in r²SCAN on this structure, and so is taken not to change HSE06's."]}, "run_times": {"this_property": ["HSE06 single point with band energies (68 atoms, 16 k-points, bands at 5 k-points): 76 s on 32 vCPUs (Intel Xeon).", "r²SCAN single point, 2 runs (68 atoms): 8 s (16 k-points) and 20 s (72 k-points) on 16 vCPUs (AMD EPYC).", "r²SCAN single point with band energies, 3 runs (68 atoms, 16 k-points): from 10 s (bands at 15 k-points) to 32 s (bands at 96 k-points) on 16 vCPUs (AMD EPYC), summing to 66 s.", "r²SCAN+SOC single point with band energies (68 atoms, 16 k-points, with a search for the band edges over many further k-points): 28 s on 16 vCPUs (AMD EPYC).", "Together these used 73 vCPU-minutes.", "Of these, the runs added for a study of the band edges with spin–orbit coupling (methods run: r²SCAN, r²SCAN+SOC) used 33 vCPU-minutes.", "A calculation may also rest on runs that weren't added for it."]}}